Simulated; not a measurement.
{"formula": "Li2TlMnCl8", "space_group": "P-1", "property": "effective masses", "method": {"name": "r²SCAN+U without spin–orbit coupling or phonons, as the bare bands' conductivity masses, averaged over each edge's carriers at 300 K", "program": "The DFT code and BoltzTraP2 26.3.1"}, "notes": ["A carrier's mass is the harmonic mean over directions.", "The distance to the next band is the least at one k-point, among the states within 0.1 eV of the edge.", "A density-of-states mass is that of one band with both spins which would hold as many carriers.", "The moments are held in their order, which a real crystal may have lost at 300 K. Another order, even of nearly the same energy, can halve or double a heavy mass.", "These masses can depend strongly on the U, and with the same U two codes differed by a quarter in one of our tests. Real carriers in such a crystal may hop as small polarons, which are left out.", "Coordinates of k are in the reciprocal axes of the conventional cell.", "The remaining notes are on the crystal's structure and ground state.", "In our tests on five chlorides and bromides, the gap in r²SCAN with a U was up to 1.5 eV too narrow.", "r²SCAN+U can choose the wrong magnetic order, or give one to a crystal that really has none."], "caution": "Some of these results are doubtful; see the notes after them.", "structure": {"cell": {"a": 6.069, "b": 6.214, "c": 7.591, "alpha": 87.79, "beta": 88.38, "gamma": 80.91}, "sites": [["Li", "2i", 0.4527, 0.451, 0.7465], ["Tl", "1a", 0, 0, 0], ["Mn", "1b", 0, 0, 0.5], ["Cl", "2i", 0.1975, 0.1558, 0.2771], ["Cl", "2i", 0.229, 0.1574, 0.7432], ["Cl", "2i", 0.2658, 0.6853, 0.4976], ["Cl", "2i", 0.2769, 0.6547, 0.0079]], "relaxed_in": "r²SCAN+U (U = 1.7 eV on Mn)", "starting_structure": "a calculated one from the Alexandria database"}, "values": {"electron_mass_mₑ": 1.5, "electron_masses_by_direction_mₑ": {"along [1−10]": 0.52, "at 4° from [11−1]": 17, "at 8° from [111]": 37}, "electron_density_of_states_mass_mₑ": 3.7, "effective_density_of_conduction_states_at_300_K_per_cm3": 1.8e+20, "conduction_bottom_at": "near k = (0.41, 0.41, −0.27)", "distance_to_the_next_conduction_band_of_its_spin_eV": 1.2, "distance_to_the_conduction_bottom_of_the_other_spin_eV": 1.1, "hole_mass_mₑ": 3.4, "hole_masses_by_direction_mₑ": {"at 22° from [101]": 1.9, "at 12° from [1−10]": 3.9, "at 19° from [11−1]": 9.8}, "hole_density_of_states_mass_mₑ": 2.4, "effective_density_of_valence_states_at_300_K_per_cm3": 9.5e+19, "valence_top_at": "zone-boundary point k = (0, 0.5, 0)", "distance_to_the_next_valence_band_of_its_spin_eV": 0.1, "distance_to_the_valence_top_of_the_other_spin_eV": 0.18}, "ground_state": {"method": "r²SCAN+U", "program": "dft", "energy_above_hull_meV_per_atom": 35, "magnetic_order": "ferromagnetic", "kind_of_order_is_decided_in_this_method": false}, "notes_on_the_results": {"notes": ["HSE06 puts the conduction bottom at zone-boundary point k = (0.5, 0.5, 0), so the electrons' masses may differ from these.", "The gap of these bands, 0.90 eV, is well under HSE06's, 1.94, but HSE06 can overstate the gaps of such compounds, so either may be the nearer.", "The remaining notes are on the crystal's structure and ground state.", "The magnetic order is undecided, since the lowest states are too close to rank with confidence."], "on_the_method": {"known_error": "We have no test on magnets or on bands as narrow as its holes', whose masses depend strongly on the functional and the U, and whose real carriers often hop as small polarons."}}, "run_times": {"this_property": ["r²SCAN+U single point with band energies, 6 runs (12 atoms, 144 k-points, spin-polarised): from 27 s (bands at 1 k-point) to 43 s (bands at 303 k-points) on 16 vCPUs, summing to 3.4 min.", "BoltzTraP2, band interpolation and Boltzmann transport (12 atoms, 10 bands, 638 irreducible k-points): 11 s on 4 vCPUs (AMD EPYC).", "Together these used 55 vCPU-minutes."]}}